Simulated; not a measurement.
{"formula": "EuMgF4", "space_group": "Cmcm", "property": "relaxed structure and formation energy", "method": {"name": "r²SCAN", "program": "dft", "known_error": "On oxides and halides in our tests, it missed measured formation enthalpies by 0.07 eV per atom and volumes by 1% on average. Its competing phases and elements may have used any of our builds. Put on one zero, their energies agreed within 0.13 meV per atom in nine of ten, but about one magnetic run in fifty ended in another state."}, "notes": ["A learned potential took the relaxation's first steps, and DFT finished it. No distortion of lower symmetry was looked for, except any that an order of spins or orbitals brings, so the crystal may be unstable against one.", "The hull is built from a list of measured and predicted phases of these elements, in the same method. Most of those were relaxed by a learned potential and then loosely by DFT, which in a few left the potential's cell as it was.", "A label such as F1 counts that element's sites, in the structure's order.", "The formation energy is relative to distorted bcc Eu (antiferromagnetic in r²SCAN), hcp Mg and F₂ molecules.", "A real form can lie above another if it is made at high pressure or temperature. DFT can also misrank two forms, as r²SCAN puts rutile above anatase, and hcp Co above bcc.", "r²SCAN can make the volume of a compound of divalent Eu 5% too small.", "r²SCAN can choose the wrong magnetic order, or give one to a crystal that really has none."], "caution": "Some of these results are doubtful; see the notes after them.", "structure": {"cell": {"a": 4.04, "b": 14.453, "c": 5.515}, "sites": [["Eu", "4c", 0, 0.3396, 0.25], ["Mg", "4c", 0, 0.0911, 0.25], ["F", "4a", 0, 0, 0], ["F", "4c", 0, 0.5991, 0.25], ["F", "8f", 0, 0.1886, 0.0022]], "relaxed_in": "r²SCAN", "before_relaxation": {"source": "a calculated one from the Materials Project", "space_group": "Cmcm", "cell": {"a": 4.085, "b": 14.959, "c": 5.608}, "sites": [["Eu", "4c", 0, 0.333, 0.25], ["Mg", "4c", 0, 0.0886, 0.25], ["F", "4a", 0, 0, 0], ["F", "4c", 0, 0.6008, 0.25], ["F", "8f", 0, 0.187, 0.0034]]}}, "values": {"formation_energy_eV_per_atom": -3.908, "energy_above_hull_meV_per_atom": 54, "cohesive_energy_eV_per_atom": 5.14, "band_gap_eV": 0.78, "gap_is_direct": true, "least_direct_gap_eV": 0.78, "density_g_per_cm3": 5.2, "volume_Å3_per_atom": 13.42, "magnetic_order": "ferromagnetic", "kind_of_order_is_decided_in_this_method": false, "net_moment_μB_per_formula_unit": 7.0, "dimensions_of_bonding": 3, "is_polar": false, "nearest_neighbours_Å": {"Mg–F": 1.91, "Eu–F": 2.49}, "neighbours": {"Eu": "12 F (6 at 2.49 to 2.57, 2 at 2.90 and 4 at 3.37 Å) [1 more F at 3.75 Å]", "Mg": "6 F (2 at 1.91, 2 at 1.96 and 2 at 2.02 Å) [MgF₆ octahedron]", "F1": "2 Mg at 1.91 Å (180° apart) and 4 Eu at 3.37 Å", "F2": "2 Mg at 2.02 Å (174° apart) and 2 Eu at 2.90 Å", "F3": "1 Mg at 1.96 Å and 3 Eu (2 at 2.49 and 1 at 2.57 Å)"}, "shortest_distances_of_other_pairs_Å": {"Eu–Mg": 3.56, "Mg–Mg": 3.81}, "lowest_mixture_of_other_formulas": [{"formula": "EuF2", "space_group": "Fm-3m", "share_of_atoms": 0.5, "formation_energy_eV_per_atom": -4.09, "structure_is_from": "the Materials Project"}, {"formula": "MgF2", "space_group": "P4_2/mnm", "share_of_atoms": 0.5, "formation_energy_eV_per_atom": -3.835, "structure_is_from": "the Materials Project"}], "energy_above_that_mixture_meV_per_atom": 54}, "measured": ["Measured: density 5.21 g/cm³ (X-ray density, X-ray powder diffraction)."], "notes_on_the_results": {"notes": ["The lowest orders that were compared lie within 1 meV per magnetic atom of each other, so in this method the crystal would order only below about 10 K, if at all, unless other pairs of spins couple more strongly.", "Through its 12 F, Eu shares faces with 2 Eu and 4 Mg, edges with 6 Eu and 3 Mg, and corners with 6 Eu. Through its 6 F, Mg shares faces with 4 Eu, edges with 3 Eu, and corners with 4 Mg (Mg–F–Mg 174 to 180°).", "Another structure of this formula, one built by analogy in space group Cmc2_1, lies 35 meV per atom below the crystal. That structure has a formation energy of −3.943 eV per atom and 13.3 Å³ per atom, and is listed with 12 atoms in its primitive cell. On its own mesh of k-points, that structure's gap is 0.7 eV in r²SCAN (a full calculation may find another magnetic order, and a gap that differs by about 1 eV).", "The relaxed crystal is itself among the listed phases, one from the Materials Project, and the Materials Project or the COD lists a sample in its space group.", "The magnetic order is undecided, since the lowest states are too close to rank with confidence.", "The gap depends on the order: in r²SCAN and on the same k-points, another state, with opposed spins and no net moment, has a gap that is 0.21 eV wider.", "The band gap is direct, at Γ. Both edges of the gap belong to the majority spin. The valence bands are as high at the zone-boundary point k = (0, 1, 0), to within 0.01 eV. r²SCAN puts europium's filled 4f states too high, so the real gap may be much wider than r²SCAN's. Here k is in the reciprocal axes of the conventional cell."]}, "run_times": {"relaxation_and_ground_state": ["r²SCAN single point, 6 runs (12 atoms, spin-polarised): from 13 s (48 k-points) to 32 s (240 k-points) on 4 vCPUs (AMD EPYC), summing to 2.4 min.", "r²SCAN single point, 8 runs (spin-polarised): from 8 s (24 atoms, 72 k-points, light settings) to 16 s (24 atoms, 120 k-points) on 16 vCPUs (AMD EPYC), summing to 98 s.", "r²SCAN relaxation (12 atoms, 144 k-points, spin-polarised, 6 steps): 26 s on 16 vCPUs (Intel Xeon).", "r²SCAN single point with band energies, 2 runs (12 atoms, 240 k-points, spin-polarised): 7 s (bands at 8 k-points) and 19 s (bands at 153 k-points) on 16 vCPUs (AMD EPYC).", "Together these used 49 vCPU-minutes."]}}